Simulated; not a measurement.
{"material": "amorphous SiO₂/largely crystalline HfO₂ with an oxide layer of 75% Gd and 25% Th", "family": "dipole layers between amorphous silica and largely crystalline hafnia", "design": {"dopant": "Gd", "codopant": "Th", "share": 25}, "added_cations_1e14_per_cm2": {"Gd": 5.44, "Th": 1.81}, "method": "Learned potentials made this structure. NEP89 quenched the two films, and PET-MAD relaxed them, and then, with every mass set to 25 u, melted the middle of the stack at 5000 K, held it at 3200 K for 4.5 ps, cooled it to 1400 K in 9 ps and then to 100 K, and relaxed it. r²SCAN in VASP at 420 eV (PAW, Γ point, dipole correction) then relaxed it for up to 12 steps, towards 0.12 eV/Å. Atoms tagged 0 stayed where the potentials put them, and those tagged 2 moved as one body. A threshold shift is the vacuum step of a blank, which is the same stack with a layer of HfO₂, less this stack's. The learned potential is poor for open 4f shells, so it melted Y in place of Gd, and only the DFT relaxation tells the two apart. There Gd is trivalent, with its 4f electrons held in the core, so their levels are left out of the gap. Our DFT code has no PAW file of Eu, Gd or Yb with 4f in the core, so VASP calculated these cells. The undoped ones are our DFT code's.", "check_against_measurements": "This method missed its check: for six elements, differences between mean shifts were 0.32 V off, where 0.25 was allowed and predicting no change gives 0.44. That supports a large change's direction, and not its size. The other quantities are unchecked. Measured with Gd alone, in other stacks: about −0.35 V from a cap of unknown dose, though +0.11 V without the gate's silicon overlayer (Caraveo-Frescas et al., Applied Physics Letters, 2012). No measured shift was compared for Th.", "limits": "There is no silicon channel, gate metal or fixed charge, and the layer was put at the interface by hand. The potentials have no explicit long-range electrostatics. PET-MAD's energies favour large dipoles more than r²SCAN's do, so it probably exaggerates differences between layers. The slab's free faces can set its gap. The melt's height is fixed by an assumed volume for each oxide, which the added thickness mostly repeats.", "note": "This is one small glass. Its step scatters from glass to glass by 0.6 to 1.2 V, depending on the layer, so only the mean of many is a prediction. A state's shares are of its weight inside VASP's PAW spheres, and another division would give other shares.", "zero_of_the_shifts": "The blank only adds HfO₂ to HfO₂, which should shift nothing, yet its vacuum step lies 0.26 ± 0.05 V from that of the stack with no layer, for an unknown cause. So the zero of these shifts is unsure by about that much, and those from the blank were mostly more negative than the measured ones.", "threshold_shift_of_all_cells_V": {"mean": -0.355, "standard_error": 0.073, "cells": 128, "mean_from_the_stack_with_no_layer": -0.09}, "r2SCAN": {"vacuum_step_hafnia_less_silica_eV": -1.202, "slab_gap_eV": 4.076, "highest_filled_state_shares": {"Si": 0.0, "O": 0.91, "Hf": 0.06, "Gd": 0.01, "Th": 0.03}, "lowest_empty_state_shares": {"Si": 0.03, "O": 0.13, "Hf": 0.09, "Gd": 0.08, "Th": 0.67}, "threshold_shift_V": -0.194, "largest_force_left_eV_per_angstrom": 0.49, "dopants": {"Gd": {"effective_coordination_number": 5.13, "oxygen_bond_angstrom": 2.279, "share_of_its_oxygens_on_Si": 0.52, "share_of_its_oxygens_on_Hf": 0.48}, "Th": {"effective_coordination_number": 4.92, "oxygen_bond_angstrom": 2.287, "share_of_its_oxygens_on_Si": 0.58, "share_of_its_oxygens_on_Hf": 0.5}}, "Si_O_Si_bridges": 41, "oxygens_on_one_Si": 14, "O_O_bonds": 0}, "structure_from_the_learned_potentials": {"cell_angstrom": [10.5, 10.5, 29.0], "elements": "Si O O Si O O O O O O O O O O Si O O O O Si O Si O Si O O O Si O O Si O Si Si O O O O O Si O O Si Si Si Si Si O O O O O O Si Si O O O Si Si Si Si O O O O O O Si Si O O O O Hf O O Hf Hf O O Hf O O O O O Hf Hf O O Hf Hf O O Hf O O O O O Hf O O O Hf Hf Hf O O Hf O O O Hf O O O O O O O O Hf O Hf Hf Hf Hf O O O O O O O O Hf Hf Hf Hf O O O Gd O O O Gd Th O O O O O Th Gd Gd O Gd O O O Gd O", "tags": "100111110011010010000000101011011001100100010100000110010011110011111001221221222221111112221121211121212221121212221122112211212111221212221111111111111111111111111", "positions_angstrom": [[5.826, 5.633, 9.66], [6.033, 1.217, 6.149], [3.886, 8.082, 8.465], [3.6, 6.149, 11.622], [7.784, 2.989, 14.253], [8.863, 4.506, 11.778], [10.454, 0.908, 9.218], [6.575, 4.319, 10.242], [4.447, 2.524, 7.875], [1.002, 2.716, 5.112], [5.669, 2.913, 16.105], [7.432, 8.933, 14.832], [8.086, 0.843, 7.834], [1.474, 7.728, 9.575], [3.244, 1.565, 8.405], [6.092, 9.52, 7.681], [10.047, 1.172, 13.647], [9.304, 9.105, 7.884], [6.905, 5.936, 5.877], [1.547, 9.244, 5.716], [5.449, 5.414, 8.128], [9.769, 4.477, 8.344], [0.288, 3.91, 7.244], [2.596, 6.413, 5.839], [10.153, 4.125, 16.274], [10.462, 9.365, 5.436], [8.41, 10.023, 10.136], [6.982, 0.121, 6.851], [3.887, 5.091, 12.81], [4.336, 5.61, 10.312], [2.14, 1.703, 5.727], [7.469, 2.384, 11.617], [5.018, 9.006, 11.8], [4.805, 9.402, 8.652], [7.857, 9.764, 5.783], [8.883, 3.474, 9.314], [4.358, 9.995, 12.851], [8.753, 5.523, 7.654], [1.642, 5.239, 5.241], [4.702, 2.117, 15.092], [5.622, 3.816, 5.976], [9.032, 7.354, 5.82], [8.516, 5.862, 6.09], [6.925, 2.164, 13.124], [4.952, 2.414, 6.325], [0.936, 1.276, 10.482], [9.152, 8.893, 6.248], [4.192, 6.049, 5.819], [2.104, 0.169, 5.175], [2.278, 7.878, 5.134], [9.487, 4.816, 5.229], [2.503, 1.636, 9.894], [0.797, 0.029, 11.534], [5.515, 5.344, 6.492], [2.284, 7.912, 8.216], [5.144, 9.486, 10.255], [2.138, 6.531, 7.394], [2.01, 1.713, 7.363], [9.111, 0.014, 8.812], [0.092, 10.288, 13.029], [0.775, 6.468, 10.374], [7.996, 3.724, 10.701], [3.814, 0.082, 8.243], [1.738, 9.137, 7.319], [0.26, 5.309, 9.362], [0.807, 2.595, 11.462], [6.663, 6.945, 9.955], [1.313, 4.082, 13.768], [7.628, 9.518, 13.367], [0.465, 4.179, 5.654], [3.65, 2.209, 5.377], [6.646, 8.762, 12.273], [7.306, 10.084, 23.822], [2.058, 3.073, 23.839], [7.067, 8.395, 19.66], [2.058, 10.078, 23.827], [4.502, 6.57, 23.888], [2.081, 8.29, 19.77], [5.931, 3.074, 22.348], [9.746, 3.077, 23.885], [7.306, 3.081, 23.815], [0.686, 10.079, 22.355], [9.747, 6.581, 23.879], [1.104, 4.74, 18.148], [8.424, 7.89, 18.253], [6.638, 9.774, 17.108], [0.932, 10.114, 20.218], [4.881, 3.104, 18.336], [7.437, 4.694, 19.78], [2.058, 6.581, 23.838], [4.502, 3.068, 23.883], [0.688, 3.08, 22.364], [2.308, 4.897, 19.711], [6.082, 3.088, 20.206], [10.071, 4.828, 22.07], [4.698, 10.176, 17.829], [2.094, 8.326, 21.875], [3.349, 9.882, 19.385], [6.076, 10.114, 20.216], [1.215, 9.587, 13.944], [7.343, 8.328, 21.87], [7.104, 7.808, 16.541], [10.069, 8.33, 22.064], [2.429, 6.439, 16.057], [2.097, 4.831, 21.882], [8.601, 8.329, 23.452], [3.35, 1.321, 23.46], [7.354, 1.341, 19.782], [0.979, 6.538, 20.278], [7.344, 4.836, 21.866], [2.252, 1.381, 19.632], [4.501, 10.071, 23.886], [9.005, 5.076, 18.613], [9.747, 10.079, 23.878], [8.597, 1.328, 23.449], [7.341, 1.329, 21.864], [8.494, 2.438, 17.331], [3.684, 4.622, 17.61], [10.07, 1.332, 22.065], [4.814, 1.322, 22.064], [6.578, 6.519, 20.269], [3.542, 1.471, 17.979], [4.82, 4.825, 22.073], [3.35, 8.32, 23.461], [3.731, 8.8, 16.668], [4.045, 6.715, 17.209], [8.598, 4.828, 23.452], [10.193, 10.059, 18.403], [5.932, 10.074, 22.353], [0.93, 3.123, 20.163], [8.567, 10.245, 19.52], [9.434, 10.229, 16.615], [2.094, 1.333, 21.876], [4.818, 8.322, 22.07], [8.502, 6.422, 16.074], [7.308, 6.58, 23.832], [8.665, 2.905, 19.884], [0.688, 6.579, 22.361], [5.937, 6.575, 22.358], [3.353, 4.822, 23.466], [10.096, 3.274, 18.398], [5.611, 8.007, 18.297], [6.407, 4.512, 18.091], [0.661, 1.383, 18.274], [1.913, 4.369, 15.99], [3.279, 6.729, 19.174], [6.103, 1.388, 18.2], [4.132, 7.631, 12.003], [8.305, 8.028, 10.741], [2.833, 3.243, 12.6], [10.096, 7.08, 11.215], [4.609, 0.556, 15.545], [9.154, 9.352, 12.813], [5.318, 2.34, 13.491], [3.226, 2.75, 14.849], [7.708, 0.847, 16.062], [3.216, 9.415, 14.608], [7.696, 4.378, 16.276], [3.44, 3.164, 19.84], [9.88, 3.287, 13.225], [0.81, 8.393, 18.183], [7.201, 0.587, 13.523], [5.697, 6.495, 16.077], [10.166, 6.526, 17.516], [2.004, 5.9, 11.337]]}, "structure_after_r2SCAN": {"cell_angstrom": [10.5, 10.5, 29.0], "elements": "Si O O Si O O O O O O O O O O Si O O O O Si O Si O Si O O O Si O O Si O Si Si O O O O O Si O O Si Si Si Si Si O O O O O O Si Si O O O Si Si Si Si O O O O O O Si Si O O O O Hf O O Hf Hf O O Hf O O O O O Hf Hf O O Hf Hf O O Hf O O O O O Hf O O O Hf Hf Hf O O Hf O O O Hf O O O O O O O O Hf O Hf Hf Hf Hf O O O O O O O O Hf Hf Hf Hf O O O Gd O O O Gd Th O O O O O Th Gd Gd O Gd O O O Gd O", "tags": "100111110011010010000000101011011001100100010100000110010011110011111001221221222221111112221121211121212221121212221122112211212111221212221111111111111111111111111", "positions_angstrom": [[5.965, 5.874, 9.559], [6.033, 1.217, 6.149], [3.886, 8.082, 8.465], [3.707, 6.208, 11.642], [7.614, 3.03, 14.009], [8.841, 4.481, 11.803], [10.49, 0.904, 9.119], [6.694, 4.607, 10.225], [4.447, 2.524, 7.875], [1.002, 2.716, 5.112], [5.378, 3.126, 15.738], [7.229, 9.116, 14.634], [8.086, 0.843, 7.834], [1.464, 7.72, 9.571], [3.244, 1.565, 8.405], [6.092, 9.52, 7.681], [9.984, 1.204, 13.511], [9.304, 9.105, 7.884], [6.905, 5.936, 5.877], [1.547, 9.244, 5.716], [5.449, 5.414, 8.128], [9.769, 4.477, 8.344], [0.288, 3.91, 7.244], [2.596, 6.413, 5.839], [10.222, 4.15, 15.632], [10.462, 9.365, 5.436], [8.48, 10.077, 10.155], [6.982, 0.121, 6.851], [4.06, 5.04, 12.693], [4.555, 6.041, 10.316], [2.14, 1.703, 5.727], [7.285, 2.443, 11.329], [4.957, 9.071, 11.811], [4.805, 9.402, 8.652], [7.857, 9.764, 5.783], [8.887, 3.472, 9.281], [4.309, 10.043, 12.872], [8.753, 5.523, 7.654], [1.642, 5.239, 5.241], [4.565, 2.098, 14.782], [5.622, 3.816, 5.976], [9.032, 7.354, 5.82], [8.516, 5.862, 6.09], [6.813, 2.216, 12.844], [4.952, 2.414, 6.325], [0.895, 1.284, 10.426], [9.152, 8.893, 6.248], [4.192, 6.049, 5.819], [2.104, 0.169, 5.175], [2.278, 7.878, 5.134], [9.487, 4.816, 5.229], [2.513, 1.655, 9.894], [0.778, 0.028, 11.464], [5.515, 5.344, 6.492], [2.284, 7.912, 8.216], [5.044, 9.506, 10.263], [2.138, 6.531, 7.394], [2.01, 1.713, 7.363], [9.126, 0.028, 8.79], [0.035, 10.306, 12.952], [0.849, 6.423, 10.388], [8.009, 3.789, 10.649], [3.814, 0.082, 8.243], [1.738, 9.137, 7.319], [0.268, 5.301, 9.366], [0.739, 2.619, 11.338], [6.852, 7.178, 9.593], [1.415, 4.288, 13.395], [7.559, 9.596, 13.157], [0.465, 4.179, 5.654], [3.65, 2.209, 5.377], [6.599, 8.746, 12.133], [7.246, 10.231, 23.298], [1.998, 3.22, 23.315], [7.07, 8.584, 19.156], [1.998, 10.224, 23.303], [4.441, 6.717, 23.364], [2.043, 8.445, 19.268], [5.87, 3.22, 21.824], [9.685, 3.224, 23.361], [7.245, 3.227, 23.291], [0.625, 10.225, 21.831], [9.687, 6.727, 23.355], [1.024, 4.896, 17.609], [8.52, 8.054, 17.866], [6.679, 9.805, 17.084], [0.847, 10.245, 19.724], [4.794, 3.254, 17.937], [7.401, 4.856, 19.28], [1.998, 6.727, 23.314], [4.442, 3.215, 23.359], [0.627, 3.226, 21.84], [2.224, 5.042, 19.201], [6.05, 3.231, 19.724], [10.011, 4.975, 21.546], [4.677, 10.378, 17.58], [2.034, 8.472, 21.352], [3.279, 10.068, 19.048], [5.972, 10.26, 19.664], [1.102, 9.534, 13.865], [7.282, 8.474, 21.346], [7.1, 7.909, 16.211], [10.009, 8.476, 21.54], [2.703, 6.73, 15.427], [2.037, 4.977, 21.358], [8.54, 8.475, 22.928], [3.29, 1.467, 22.937], [7.358, 1.517, 19.308], [0.897, 6.694, 19.742], [7.284, 4.982, 21.342], [2.138, 1.537, 19.173], [4.441, 10.217, 23.362], [8.892, 5.17, 17.994], [9.687, 10.225, 23.354], [8.537, 1.475, 22.925], [7.281, 1.476, 21.34], [8.405, 2.649, 16.83], [3.585, 4.808, 17.27], [10.01, 1.478, 21.541], [4.754, 1.468, 21.54], [6.645, 6.678, 19.805], [3.493, 1.604, 17.601], [4.759, 4.971, 21.549], [3.29, 8.467, 22.937], [3.794, 8.888, 16.517], [4.166, 6.818, 16.876], [8.537, 4.975, 22.929], [10.118, 10.173, 17.926], [5.872, 10.221, 21.829], [0.852, 3.296, 19.631], [8.534, 10.42, 19.111], [9.277, 10.358, 16.203], [2.034, 1.48, 21.352], [4.758, 8.469, 21.546], [8.49, 6.598, 15.613], [7.247, 6.726, 23.308], [8.635, 3.059, 19.36], [0.628, 6.726, 21.837], [5.876, 6.721, 21.834], [3.293, 4.968, 22.942], [10.029, 3.4, 17.821], [5.713, 7.827, 17.858], [6.257, 4.699, 17.681], [0.564, 1.509, 17.802], [2.03, 4.576, 15.503], [3.241, 6.879, 18.766], [6.066, 1.587, 17.739], [4.04, 7.713, 12.204], [8.459, 8.024, 10.694], [2.816, 3.267, 12.24], [10.227, 7.011, 11.315], [4.793, 0.6, 15.374], [9.107, 9.359, 12.723], [5.203, 2.333, 13.194], [3.048, 2.588, 14.494], [7.475, 0.957, 15.762], [3.064, 8.887, 14.414], [7.441, 4.61, 15.794], [3.356, 3.317, 19.409], [9.91, 3.394, 13.362], [0.848, 8.583, 17.648], [7.153, 0.654, 13.201], [5.775, 6.513, 15.651], [10.152, 6.706, 17.058], [2.163, 5.826, 11.211]]}, "run_times": ["melt and quench of 2 cells with the learned potential PET-MAD, 64 runs (165 atoms): 2,091 to 6,829 s each on 4 vCPUs (AMD EPYC, Intel Xeon).", "r²SCAN relaxation in VASP, 128 runs (165 atoms): 1,042 to 4,880 s each on 16 vCPUs (AMD EPYC, Intel Xeon).", "HSE06 single point in VASP, 4 runs (165 atoms): 1,781 to 2,546 s each on 16 vCPUs (AMD EPYC)."]}